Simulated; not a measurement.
{"formula": "Y2CoMnO6", "space_group": "P2_1/c", "property": "magnetic ordering temperature, exchange couplings and magnons", "method": {"name": "r²SCAN+U (U = 2.3 eV on Co and 1.7 eV on Mn) fit to collinear orders' energies, with a classical Monte Carlo", "program": "The DFT code and UppASD 6.0.2", "known_error": "On oxides and fluorides with a U it was mostly too low, and came within a quarter of the measured ordering temperature for 7 of 9 in our first test but only 1 of 11 in a second, where it gave 0.1 to 2 times the measured one, and it was far too high for a ferromagnetic iodide."}, "notes": ["The couplings are from the energies of collinear orders, with the relaxed crystal held. 25 runs were made, in cells of up to 40 atoms. The k-meshes have 24 to 48 points.", "The Curie–Weiss temperature is much rougher than an ordering temperature, and can have the wrong sign where couplings compete.", "A coupling's neighbours are the number of such pairs that an atom of its first site has, on average.", "With the same couplings, quantum spins S would have mean-field and Curie–Weiss temperatures (S + 1)/S times as large as these classical ones.", "With a U the couplings and magnons may still be too strong. Classical spins order too low, which can hide that in the temperature.", "The remaining notes are on the crystal's structure and ground state.", "In our tests on oxides, the gap in r²SCAN with a U missed measured ones by 0.5 eV on average, and was about as often too wide as too narrow.", "r²SCAN+U can choose the wrong magnetic order, or give one to a crystal that really has none."], "caution": "Some of these results are doubtful; see the notes after them.", "values": {"curie_temperature_K": 129, "mean_field_temperature_K": 188, "curie_weiss_temperature_K": 187, "model_keeps_the_order": true, "magnon_bandwidth_meV": 65, "spin_wave_stiffness_meV_Å2": 79, "exchange_stiffness_pJ_per_m": 1.7, "mean_spins_with_what_they_induce_μB": {"Co": 3.0, "Mn": 3.0}, "chief_couplings": [{"pair": "Co–Mn", "distance_Å": 3.76, "neighbours": 2, "J_meV": 4.8}, {"pair": "Co–Mn", "distance_Å": 3.83, "neighbours": 2, "J_meV": 13.5}, {"pair": "Co–Mn", "distance_Å": 3.83, "neighbours": 2, "J_meV": 6.2}, {"pair": "Co–Co", "distance_Å": 5.24, "neighbours": 2, "J_meV": -1.6}, {"pair": "Mn–Mn", "distance_Å": 7.51, "neighbours": 2, "J_meV": 1.1}]}, "structure": {"cell": {"a": 5.243, "b": 5.577, "c": 9.138, "beta": 124.7}, "sites": [["Y", "4e", 0.2293, 0.0717, 0.749], ["Co", "2a", 0, 0, 0], ["Mn", "2d", 0.5, 0, 0.5], ["O", "4e", 0.1517, 0.1861, 0.4482], ["O", "4e", 0.2614, 0.7096, 0.4416], ["O", "4e", 0.368, 0.0378, 0.2592]], "relaxed_in": "r²SCAN+U (U = 2.3 eV on Co and 1.7 eV on Mn)", "starting_structure": "a calculated one from the Materials Project"}, "measured": ["The measured magnetic order is ferromagnetic, with a small antiferromagnetic canting, at 2 K, by neutron diffraction, on a powder (Blasco et al., Physical Review B, 2016).", "The measured Curie temperature is about 75 K, by magnetic measurements, on a polycrystal (Zhang et al., Journal of Electronic Materials, 2014).", "The measured Weiss temperature is 83 K, from the magnetic susceptibility, on a polycrystal (Sharma et al., arXiv:1303.6921, 2013).", "A real order can be non-collinear, or repeat over a longer distance than any of the few arrangements that are calculated.", "A measured Weiss temperature is the intercept of a fit, and depends on the range that is fitted and on the crystal field as well as on the exchange."], "ground_state": {"method": "r²SCAN+U", "program": "dft", "energy_above_hull_meV_per_atom": 0, "magnetic_order": "ferromagnetic"}, "notes_on_the_results": {"notes": ["They are fitted to E = −Σ J e·e over pairs of unit vectors, so a positive J favours parallel spins. There are 15 couplings, out to 7.5 Å, which take in those of longer bonds. Of the couplings, 10 are too small to tell from none, and taken as none. The fit has no separate term for 2 bonds within that reach. The fit misses the energies by 0.81 meV per spin, where those energies span 50 meV per spin. With only 7 of the couplings it misses by 0.90, so the others may be standing in for something else, and the results are rough.", "All of one atom's couplings add up to: Co +45.7, Mn +51.1 meV.", "In the model this order is stable against every small turn, so no spiral, canting or other order lies lower.", "The magnons are from linear spin-wave theory without anisotropy. Their stiffness is the geometric mean of three principal values that run from 65 to 100 meV Å²."]}, "run_times": {"this_property": ["r²SCAN+U single point, 23 runs (spin-polarised): from 29 s to 2.1 min (both of those: 40 atoms, 24 k-points) on 16 vCPUs, summing to 24 min.", "r²SCAN+U single point, 2 runs (20 atoms, 48 k-points, spin-polarised): 35 to 52 s each on 4 vCPUs (AMD EPYC).", "UppASD, classical Heisenberg Monte Carlo temperature scan with the model's ground state and spin waves (4 spins and 16 couplings per cell, supercells of some thousands of spins): 15 s on 16 vCPUs (Intel Xeon).", "Together these used 6.4 vCPU-hours."]}}